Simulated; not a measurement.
{"step": "Ni(Me-amd)2* → Ni(CH3NC(CH3)NCH2)(Me-amd)* + H*", "covered_by": "CH3*, 12 in the cell, or 7.3 a nm²", "abbreviations": {"Me-amd": "N,N'-dimethylacetamidinate, C4H9N2"}, "face": "NiAl(110)", "about": "Part of a network of reactions for the thermal atomic layer deposition of NiAl on itself. The slab was cut from the crystal at rev-vdW-DF2's lattice (a = 2.881 Å), and is 6.2 Å thick, with its lowest 50% of atoms held and Al and Ni outermost. In rev-vdW-DF2 it had the lowest surface energy of 8 endings of 5 low-index faces that aren't polar, each in its smallest cell, at chemical potentials midway between those of the film's equilibria with its two neighbouring solids. In rev-vdW-DF2's tests of this slab with Cl, CO and an adatom, a finer k-mesh than the energies' moved an energy of adsorption by up to 0.02 eV (1.2%), a wider cell (where the site was the same) by 0.01 eV (1.1%), and more held layers by 0.04 eV (2.9%), where the percentages are of those energies' mean size.", "method": "Plane-wave PAW DFT in our DFT code. rev-vdW-DF2 made the structures and vibrations, from starts that learned potentials proposed, and r²SCAN+rVV10, optB88-vdW and RPBE are single points on those structures. optB88-vdW is close kin to rev-vdW-DF2, so their agreement shows little. RPBE has no dispersion, so it binds large fragments too weakly, to the slab and to each other. A star marks what is adsorbed. Energies are electronic, with no zero-point energy unless they say so. PET-MAD ran with D3 dispersion. The slab is Al56Ni56, with its lowest 56 atoms held, in a cell of 1.64 nm² by 25 Å, with a dipole correction. Its k-mesh is 2×2 shifted for structures and 3×3 for energies, which are extrapolated from a Gaussian smearing of 0.2 eV. Each energy had a search for lower electronic states. rev-vdW-DF2's also tested for a magnet, and the other methods have spin only where it found one. In a bond or a structure the slab's atoms are marked (s) and the layer's (l), and z is from the slab's highest atom under the layer alone. Atoms count as bonded within 1.22 times the sum of their covalent radii plus 0.1 Å, and hollows of different stacking aren't told apart. Wavenumbers are with the slab held still, so by the reduced mass the stretch of a bond to one of its atoms is too low, by up to about half where that atom is much the lighter. The layer is held still too, so the stretch of a heavy atom's bond to one of its light atoms can be several times too low. The layer's copies are spectators, and whatever the equation names is added to them. Every structure has that same count, which stay whole on the slab but are arranged anew, and its energy is taken against the layer alone, as its own search arranged it, which needn't be the lowest way. What is added can squeeze the spectators into the rest of a small cell, which can cost more than on a wide face at this coverage. Only a metal atom that is added, bare or in a complex, may bond to spectators, and not if one of its ligands is their like. Any other bond to one counts as another species, and so as another step. Whether such a layer would form, or last at a process's temperature, isn't tested here. Each reactant and product is at its lowest found, in a cell of its own with the whole layer. But Ni(Me-amd)2* was sought by landing the free molecule, so a lower form may lie behind a barrier. A path may pass through such a form, and the values still count from the given one.", "the_layer_alone_in_rev-vdW-DF2": {"copies_by_their_bonds": {"C to 1 Al": 7, "C to 1 Al and 2 Ni": 5}}, "search": "The learned potential PET-MAD began 18 scans and 40 guesses with the bonds half made, tried tops in 96 further arrangements of the spectators, and refined the lowest. A further search put DFT's top on the clean face among the spectators. Another search began from a low pose of Ni(Me-amd)2* that DFT had relaxed, and DFT also tried pulling that apart. DFT tried only the lowest few paths, and a lower one may exist. Moves between sites, of the spectators too, are taken to be faster than the step.", "known_errors": ["Against 15 barriers of small molecules on Ru, Rh, Ir and NiAl, derived from measurements (three are those of functionals that match molecular beams, one of them RPBE), the mean absolute error was 0.41 eV (46% of the mean size) in rev-vdW-DF2, 0.50 (55%) in r²SCAN+rVV10, 0.35 (39%) in optB88-vdW and 0.16 (18%) in RPBE. On average rev-vdW-DF2 put the 7 from the gas 0.56 eV (77%) too low, the 5 splittings on the surface 0.29 eV (31%) too low and the 3 recombinations 0.28 eV (22%) too high. In rev-vdW-DF2, 29 differences between them of over 0.2 eV (0.87 on average) were 58% off, and 86% had the right sign. So rev-vdW-DF2 missed our pass mark (0.2 eV and 25%, with differences under 50% off and 85% right in sign). RPBE met it. Trends between faces are barely tested. No measured case had a halogen, a precursor or a large ligand, or was on Mo or a silicide.", "In all 26 whole reactions that were checked against tabulated enthalpies (of metal halides, carbonyls and RuO₄), all four methods put the way from the gaseous precursor to the film too far uphill, by a mean 1.6 to 1.9 eV a molecule (47% to 57% of the mean size). Their spread doesn't show this error, and how it's shared among the steps is unknown.", "That check is of clean faces. Among spectators only two values were checked, water's binding among O on Ru and CO's barrier to burning among O on Rh (with 0.44 of a layer, against the measured 0.5), and the mean absolute error was 0.18 eV (20% of the mean size) in rev-vdW-DF2, 0.33 (37%) in r²SCAN+rVV10, 0.18 (21%) in optB88-vdW and 0.27 (30%) in RPBE. These are too few for a pass.", "A lower arrangement may exist. A fragment that is no step's reactant has seldom had such a start.", "Of 161 random states and tops on covered faces, a search twice as long from another seed found one lower by over 0.1 eV for 29 (18%), by 1.12 eV at most, and only a higher one for 25. It found one for 1 of the 2 that had none.", "In 14 random cases with no spin in the narrower cells, VASP's r²SCAN+rVV10 gave the saddles' heights over their two ends within 0.008 eV of this program's on average (1.0% of their mean size), and 0.04 eV at worst."], "outcome": "The top is a saddle that was converged on DFT's forces, with a negative curvature along its mode. DFT relaxations from its two sides gave the structures before and after it. Those could stop at 0.05 eV/Å, so either may be a shelf and no true minimum.", "top_above_the_reactants_eV": {"covered": {"optB88-vdW": 1.64, "RPBE": 1.89}, "clean": {"rev-vdW-DF2": 1.11, "r²SCAN+rVV10": 0.97, "optB88-vdW": 1.26}}, "top_above_the_free_molecule_eV": {"covered": {"r²SCAN+rVV10": 0.21, "optB88-vdW": 0.35, "RPBE": 4.45, "signs": "agree"}, "clean": {"rev-vdW-DF2": -2.23, "r²SCAN+rVV10": -2.48, "optB88-vdW": -2.25, "RPBE": 0.56}}, "rise_of_the_top_from_the_clean_face_eV": {"rev-vdW-DF2": 2.61, "r²SCAN+rVV10": 2.69, "optB88-vdW": 2.59, "RPBE": 3.9, "range": "1.31 eV, 44% of their mean size (0.10 eV without RPBE)", "signs": "agree"}, "rates": {"about": "By transition-state theory, at kT/h over the highest in free energy of the top and the two sides, with no tunnelling, diffusion or count of equivalent paths. Where two fragments meet, a constant is per site, and is to be multiplied by both coverages. The adsorbate's atoms vibrate harmonically on a rigid slab, with imaginary modes and those under 50 cm⁻¹ raised to that, which understates the entropy of what is loosely bound. They leave out the layer's own vibrations and the entropy of its arrangements. The products apart have no energy here, so no rise to them is counted.", "°C": [200, 300, 400], "forward": {"rev-vdW-DF2_zero_point_change_to_the_top_eV": -0.14, "rev-vdW-DF2_prefactor_over_the_top_at_300_°C_per_s": "1.7e+12", "log10_rate_constant_per_s": {"rev-vdW-DF2": [-2.7, 0.0, 1.8], "r²SCAN+rVV10": [-2.7, 0.0, 1.8], "optB88-vdW": [-3.7, -0.9, 1.1], "RPBE": [-6.4, -3.1, -0.8], "range": [3.7, 3.1, 2.6], "range_without_RPBE": [1.0, 0.9, 0.7]}}, "from_the_gas": {"about": "Of an ideal gas that is trapped at every collision, and then either leaves or takes this step, on 15 sites a nm². It assumes a free way to where the path begins, which may be a ready hole in the layer, so the real chance may be orders of magnitude lower.", "collisions_per_site_and_s_at_10_Pa": [5300.0, 4800.0, 4500.0], "log10_chance_per_collision_if_the_way_in_is_free": {"rev-vdW-DF2": [-15.5, -14.7, -14.1], "r²SCAN+rVV10": [-13.6, -13.2, -12.8], "optB88-vdW": [-15.1, -14.4, -13.8], "RPBE": [-58.9, -50.5, -44.6], "range": [45.3, 37.3, 31.8], "range_without_RPBE": [1.9, 1.5, 1.3]}}}, "in_rev-vdW-DF2": {"apart": {"Ni(Me-amd)2*": "Ni to 2 Al and 2 Ni; N to 1 Al (×3)"}, "along_the_path": {"before": {"eV_against_the_top_on_the_structures_mesh": -1.07, "parting_C13–H14_Å": 1.09, "bonded": "Ni to 3 Al and 2 Ni; N to 1 Al (×3)"}, "top": {"eV_against_the_top_on_the_structures_mesh": 0.0, "parting_C13–H14_Å": 1.67, "bonded": "Ni to 3 Al and 2 Ni; N to 1 Al (×3); C to 1 Ni; H to 1 Al and 1 Ni"}, "after": {"eV_against_the_top_on_the_structures_mesh": -0.36, "parting_C13–H14_Å": 2.61, "bonded": "Ni to 3 Al and 2 Ni; N to 1 Al (×3); C to 1 Ni; H to 2 Al and 1 Ni"}}, "at_the_top": {"bonds_to_the_slab_Å": {"Ni1–Al(s)": [2.33, 2.79, 2.93], "Ni1–Ni(s)": [2.34, 2.59], "N6–Al(s)": [2.11], "N12–Al(s)": [1.93], "C13–Ni(s)": [2.19], "H14–Ni(s)": [1.5], "H14–Al(s)": [1.91], "N27–Al(s)": [2.03]}, "own_bonds_Å": {"C2–N6": 1.47, "N6–C7": 1.35, "C7–C8": 1.51, "C7–N12": 1.34, "N12–C13": 1.43, "Ni1–N21": 1.91, "C17–N21": 1.47, "N21–C22": 1.32, "C22–C23": 1.51, "C22–N27": 1.36, "N27–C28": 1.47}, "bader_charge_e": -2.21, "bader_charges_e": {"Ni1": -0.18, "C2": 0.33, "N6": -1.27, "C7": 0.97, "C8": 0.01, "N12": -1.36, "C13": 0.19, "C17": 0.33, "N21": -1.12, "C22": 0.99, "C23": 0.01, "N27": -1.3, "C28": 0.31}, "work_function_eV": {"the_layer_alone": 4.2, "with_it": 3.26}, "wavenumbers_cm-1": "691i 74 81 107 116 126 141 142 161 175 190 193 206 213 214 239 249 284 295 302 308 320 347 359 365 389 431 464 471 516 525 541 562 616 631 633 767 806 850 969 983 988 1000 1014 1027 1070 1071 1084 1085 1094 1115 1118 1133 1151 1240 1329 1335 1352 1361 1381 1394 1410 1413 1414 1427 1431 1434 1444 1446 1452 1454 1465 1476 1483 1523 1919 2885 2895 2930 2933 2938 2940 2949 2982 3000 3021 3026 3044 3049 3054 3057 3085 3103", "to_the_nearest_spectators_Å": ["H29–H(l) 1.84", "H29–H(l) 1.87", "H5–H(l) 1.91"]}}, "notes": ["The two faces' tops are bound in unlike ways, so their difference includes a change of path.", "In RPBE the reactant lies above the free molecule at this structure, so barriers and rates from that state mean little there."], "doubts": ["Some of these results are doubtful; see the notes after them."], "notes_on_the_results": {"doubts": ["Ni(Me-amd)2*, with the layer, moves an atom of the slab by about 0.82 Å, so it doesn't simply lie on the face as that was cut.", "Ni(Me-amd)2* is 0.17 eV higher in rev-vdW-DF2 in the lowest pose found with no bond past the usual limit.", "The top, with the layer, moves an atom of the slab by about 0.76 Å, so it doesn't simply lie on the face as that was cut."]}, "run_times": ["a search for a fragment's layers with the learned potential PET-MAD (208 atoms): 7,229 s on 16 vCPUs (AMD EPYC).", "anneals by molecular dynamics, and relaxations with a learned potential, and not DFT (160 atoms): 161 s on one shared H100.", "relaxations with a learned potential, and not DFT (160 atoms): 2 s on one shared H100.", "rev-vdW-DF2 relaxation of a slab in our DFT code, 5 runs (160 atoms): 158 to 343 s each on 16 vCPUs (AMD EPYC, Intel Xeon).", "rev-vdW-DF2 single point on a slab in our DFT code, with a search for lower electronic states, 4 runs (160 to 191 atoms): 136 to 702 s each on 16 vCPUs (AMD EPYC, Intel Xeon).", "a search for a fragment's poses with the learned potential PET-MAD (143 atoms): 3,121 s on 16 vCPUs (AMD EPYC).", "a search for a step's saddles with the learned potential PET-MAD, 4 runs (143 to 191 atoms): 1,010 to 3,830 s each on 16 vCPUs (AMD EPYC, Intel Xeon).", "a search for a fragment's poses among spectators with the learned potential PET-MAD (191 atoms): 2,553 s on 16 vCPUs (Intel Xeon).", "rev-vdW-DF2 search for a saddle and its ends in our DFT code, with the learned potential PET-MAD choosing the steps, 4 runs (191 atoms): 1,097 to 7,637 s each on 16 vCPUs (AMD EPYC, Intel Xeon).", "r²SCAN+rVV10 single point on a slab in our DFT code, with a search for lower electronic states, 2 runs (160 to 191 atoms): 453 to 898 s each on 16 vCPUs (AMD EPYC, Intel Xeon).", "optB88-vdW single point on a slab in our DFT code, with a search for lower electronic states, 2 runs (160 to 191 atoms): 105 to 150 s each on 16 vCPUs (AMD EPYC, Intel Xeon).", "RPBE single point on a slab in our DFT code, with a search for lower electronic states, 2 runs (160 to 191 atoms): 80 to 98 s each on 16 vCPUs (Intel Xeon).", "rev-vdW-DF2 force constants of an adsorbate by finite differences in our DFT code, 6 runs (191 atoms): 1,215 to 3,224 s each on 16 vCPUs (Intel Xeon)."]}